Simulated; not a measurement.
{"formula": "Tl2PaW3O12", "space_group": "R-3m", "property": "magnetic ground state among collinear orders", "method": {"name": "r²SCAN", "program": "dft", "known_error": "On compounds of Ce, Yb and the actinides in our tests, it told rightly whether a magnet has a net moment or is an antiferromagnet in 29 of 41, and gave moments to 30 of 43 that have no magnetic order. Its competing phases and elements may have used any of our builds. Put on one zero, their energies agreed within 0.13 meV per atom in nine of ten, but about one magnetic run in fifty ended in another state."}, "notes": ["The values leave out spin–orbit coupling.", "Few compounds of Pa have been made, so a missing competing phase is likelier than usual."], "values": {"magnetic_order": "none", "kind_of_order_is_decided_in_this_method": true, "net_moment_μB_per_formula_unit": 0.0}, "structure": {"cell": {"a": 7.343, "c": 18.991}, "sites": [["Tl", "6c", 0, 0, 0.3361], ["Pa", "3a", 0, 0, 0], ["W", "9d", 0.5, 0, 0.5], ["O", "18h", 0.1203, 0.8797, 0.1791], ["O", "18h", 0.1402, 0.8598, 0.9336]], "relaxed_in": "r²SCAN", "starting_structure": "a calculated one from the Alexandria database"}, "ground_state": {"method": "r²SCAN", "program": "dft", "energy_above_hull_meV_per_atom": 52}, "notes_on_the_results": {"notes": ["No lower state came from starting with parallel or opposed spins.", "The ground state's Fermi level lies about 0.3 eV above a gap of about 2.2 eV, with 1 electron between them for every 18 atoms."]}}